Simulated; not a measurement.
{"formula": "C5H6MnN2O6", "space_group": "P2_1/c", "property": "magnetocrystalline anisotropy and orbital moments", "method": {"name": "r²SCAN with spin–orbit coupling, in the projected form, by second variation, without the spins' canting", "program": "dft", "known_error": "On insulators with first-row d³ or high-spin d⁵ ions in our tests, it missed the measured anisotropy by up to 0.35 meV per magnetic atom. On eight of those in the DFT code, second variation missed by up to 0.13 meV, which was half of that crystal's measured value, and gave the wrong sign for one with a tiny anisotropy. r²SCAN has no unique form for spins that can tilt. On 60 random magnets with small cells, in the DFT code but with older PAW data and coarser k-meshes, the spin–orbit part in its multicollinear form, which we trust less, differed from the projected form's by a median of 21%, and had the other sign for 6."}, "notes": ["These values belong to the calculated collinear order, which may well not be the real one, and another order would have others.", "Spin–orbit coupling is added to the collinear state by second variation. In r²SCAN the spin moments within atomic spheres are Mn ±4.21 μB. This calculation leaves out the U, so its moments and gap differ from the ground state's. Without spin–orbit coupling, and on a rough k-mesh, the gap is about 2.3 eV.", "The anisotropy is for 0 K, and includes the dipolar energy.", "The remaining notes are on the crystal's structure and ground state.", "In our tests on oxides of divalent Mn or Ni, the gap in r²SCAN with a U was mostly too narrow, by up to 1.8 eV.", "r²SCAN+U+rVV10 can choose the wrong magnetic order, or give one to a crystal that really has none."], "caution": "Some of these results are doubtful; see the notes after them.", "structure": {"cell": {"a": 6.304, "b": 6.07, "c": 19.843, "beta": 91.52}, "sites": [["Mn", "4e", 0.0769, 0.1604, 0.2993], ["C", "4e", 0.1014, 0.6482, 0.3473], ["C", "4e", 0.1763, 0.5136, 0.4052], ["C", "4e", 0.2167, 0.5611, 0.4733], ["C", "4e", 0.2853, 0.1372, 1.001], ["C", "4e", 0.3473, 0.21, 0.0701], ["O", "4e", 0.0514, 0.5393, 0.2941], ["O", "4e", 0.0939, 0.6476, 0.8533], ["O", "4e", 0.2572, 0.6809, 0.1683], ["O", "4e", 0.3369, 0.0733, 0.1174], ["O", "4e", 0.3731, 0.1782, 0.2488], ["O", "4e", 0.4036, 0.0917, 0.5759], ["N", "4e", 0.2185, 0.1988, 0.8923], ["N", "4e", 0.2826, 0.2137, 0.4503], ["H", "4e", 0.1966, 0.7151, 0.4995], ["H", "4e", 0.2846, 0.6813, 0.6437], ["H", "4e", 0.3068, 0.5623, 0.1381], ["H", "4e", 0.3518, 0.0613, 0.4508], ["H", "4e", 0.3832, 0.1483, 0.2002], ["H", "4e", 0.5138, 0.1743, 0.2707]], "relaxed_in": "r²SCAN+U+rVV10 (U = 1.7 eV on Mn)", "starting_structure": "a measured one from the Crystallography Open Database"}, "values": {"anisotropy_constant_MJ_per_m3": 0.032, "anisotropy_energy_meV_per_magnetic_atom": 0.038, "easy_axis": "[1 0 −0.05]", "hard_axis": "b", "direction_is_clear_of_the_known_error": false}, "ground_state": {"method": "r²SCAN+U+rVV10", "program": "dft", "energy_above_hull_meV_per_atom": 146, "magnetic_order": "antiferromagnetic"}, "notes_on_the_results": {"notes": ["In the calculated order, spins are opposed in all of the Mn–Mn pairs at 3.72 Å. The real crystal's pattern can be another.", "The easiest direction comes out as [1 0 −0.05]. Spins along [0.58 0 1] cost 0.0376 meV per magnetic atom more, and along b, the hardest, 0.0603. The barrier between the first two is K = 0.0317 MJ/m³. K is less than semilocal functionals usually miss by in an insulator, so which direction is easier isn't settled.", "In meV per magnetic atom, the energy along [0.58 0 1] less that along [1 0 −0.05] is made of +0.0093 from spin–orbit coupling in second variation and +0.0283 from the dipolar fields between the atoms (without a sample's shape). Half the change in each element's spin–orbit energy is Mn +0.0103, C +0.0001, O −0.0007, N −0.0004, H +0.0000. That splits what two elements cause together equally between them, and would add up to the first part if second order were exact.", "Orbital moments projected on orthogonalised (Löwdin) atomic orbitals are all under 0.002 μB.", "The dipolar part is summed over the spin density of the run without spin–orbit coupling. It leaves out each atom's field on itself, taking an atom to be all the points that lie nearest to it. With touching spheres as the atoms, it would be +0.0289 meV per magnetic atom, in place of +0.0283.", "In its projected form, r²SCAN sees the spin density only along the direction that is being tested, so a tilt of the spins away from that direction has no exchange field. Symmetry lets the spins cant when they lie along some of these directions. The projected form leaves out the energy of that canting, which can exceed the whole anisotropy, and reverse its sign. Second variation in the multicollinear form, which includes canting but can also give an ion a false anisotropy, above all one of spin ½, would make the whole energy along [0.58 0 1] less that along [1 0 −0.05] +0.0320 meV per magnetic atom, in place of +0.0376.", "The finest k-mesh has 96 points, with a smearing of 0.05 eV. The directions are compared by their free energies at that smearing. The PAW data and the cutoff, of 594 eV, are the defaults of the DFT code."]}, "run_times": {"this_property": ["r²SCAN single point (80 atoms, 12 k-points, spin-polarised): 69 s on 8 vCPUs (Intel Xeon).", "NumPy and SciPy, dipolar sum over the spin density: 2.2 min on 8 vCPUs (Intel Xeon).", "r²SCAN single point with force-theorem magnetic anisotropy, continued from the converged state, 3 runs (80 atoms, 12 k-points, spin-polarised): from 4.0 min to 15 min (96-point k-mesh for the non-self-consistent bands) on 8 vCPUs (Intel Xeon), summing to 29 min.", "Together these used 4.4 vCPU-hours."]}}